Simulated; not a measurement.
{"formula": "La6Zn7", "space_group": "R-3m", "property": "orbital make-up of the electronic states", "method": {"name": "r²SCAN, with Löwdin's projections of the states", "program": "our DFT code", "known_error": "In our tests on 61 crystals, our DFT code and VASP agreed within 0.05 eV on a centre and 1 point on a share nine times in ten, but another choice of orbitals often changes a share by 10 to 60% of itself, and typically moves a centre by 0.1 eV, or by 0.3 for an early metal's d and 0.7 for a metal's p."}, "notes": ["Our DFT code projects the states on free atoms' orbitals, made orthogonal by Löwdin's method, and our own script averages over energy, so counts and shares are approximate.", "A shell's centre is the mean energy of the middle 80% of its filled states, over all its element's atoms, and its marks are the means around their 10% and 90% points. Its count includes its share of the bonds, so a formally empty shell has one too.", "In our tests against measurement (in arXiv:1505.05245 and arXiv:2007.11150), r²SCAN put the d states of Zn and Cd 1.6 to 3.2 eV too high.", "Energies are from the Fermi level, and states are counted down to −12 eV, or −17 for La 5d and Zn 3d. A shell may have gaps between its marks, so its centre is a mean and needn't be a level. Weight in a distant band can pull a mark far out, and the centre too.", "Densities of states are of both spins, and are converged to about 5%, except beside narrow peaks and in dips. Those at the Fermi level are averaged over about 0.1 eV, so beside a steep edge they take in its tail.", "The rest of the states lies in shells that aren't named, such as most elements' outer s, or in no orbital, as between the atoms. Most metals' empty p shells aren't projected on, so their neighbours' counts and shares take in part of that weight.", "The d shell of La is wide enough to take in part of the neighbours' states, so its weight in the filled states and at the Fermi level can be too high.", "The f shell of La is empty in the free atom, so its count is mixed in from other states, and its weight in the filled states and at the Fermi level depends much on the projection."], "values": {"filled_shells": {"La 5d": {"electrons_per_atom": 2.7, "centre_eV": -1.4, "lower_mark_eV": -4.7, "upper_mark_eV": -0.2}, "La 4f": {"electrons_per_atom": 0.2, "centre_eV": -0.83, "lower_mark_eV": -3.7, "upper_mark_eV": -0.1}, "Zn 3d": {"electrons_per_atom": 10.0, "centre_eV": -7.22, "lower_mark_eV": -7.6, "upper_mark_eV": -6.9}}, "states_at_the_fermi_level_per_eV_per_atom": 0.85, "mean_states_per_eV_per_atom_in_ranges_from_the_fermi_level": {"−1.5 to 0 eV": 0.82, "−0.3 to 0 eV": 0.8, "0 to 0.3 eV": 0.82, "0 to 1.5 eV": 0.89}, "shares_at_the_fermi_level_percent": {"La 5d": 68, "La 4f": 8, "Zn 3d": 1, "the rest": 23}, "states_at_the_fermi_level_per_eV_per_atom_of_its_element": {"La 5d": 1.26, "La 4f": 0.15, "Zn 3d": 0.01}}, "structure": {"cell": {"a": 5.826, "c": 31.828}, "sites": [["La", "6c", 0, 0, 0.1716], ["La", "6c", 0, 0, 0.3439], ["La", "6c", 0, 0, 0.4436], ["Zn", "3a", 0, 0, 0], ["Zn", "18h", 0.1547, 0.8453, 0.9296]], "relaxed_in": "r²SCAN", "starting_structure": "a calculated one from the Alexandria database"}, "ground_state": {"method": "r²SCAN", "program": "our DFT code", "energy_above_hull_meV_per_atom": 95, "magnetic_order": "none"}, "notes_on_the_results": {"notes": ["Within 1.5 eV of the Fermi level the density of states, per eV and atom and averaged over about 0.1 eV, is highest (1.29) at the upper end of that range. Within 1.5 eV of the Fermi level it is lowest (0.58) at the lower end of that range."]}, "run_times": {"this_property": ["Our DFT code, r²SCAN single point with density of states (13 atoms, 7×7×7 k-mesh, 13×13×13 k-mesh for the density of states): 44 s on 16 vCPUs (AMD EPYC)."]}}